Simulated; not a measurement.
{"formula": "Yb5Pb3", "space_group": "P6_3/mcm", "property": "dilute substitutional solute", "of": {"solute": "Si"}, "method": {"name": "r²SCAN supercell, relaxed in a fixed cell and corrected for its strain", "program": "dft", "known_error": "In pure non-magnetic metals, plain r²SCAN missed 22 measured heats of solution by 0.13 eV on average and up to 0.5, 32 changes of volume by 0.6 Å³ and up to 3.8, with transition metals' the worst, and 18 bindings with a vacancy by 0.07 eV and up to 0.2, and all three heats at saturation were 0.3 to 0.7 eV too high; no compound was checked; no magnet was checked in this functional."}, "notes": ["One atom of Si took the place of one of Pb or Yb in a ferromagnetic supercell of 48 atoms that repeats every 11.4 Å, and the atoms were relaxed in the fixed cell. Each of three unlike sites was calculated.", "An element's sites are numbered in the order in which the structure lists them.", "The values leave out spin–orbit coupling.", "The remaining notes are on the crystal's structure and ground state.", "r²SCAN binds trivalent Yb too weakly, by about 0.6 eV for each Yb atom beyond its usual error, and divalent YbCl₂ by 0.4, in our tests against measurement. It also puts Yb's filled 4f levels too high, which narrows the gap of a compound of divalent Yb or closes it."], "caution": "The crystal's structure or ground state is in some doubt; see the notes after the results.", "values": {"replaces": "Pb", "heat_of_solution_from_its_element_eV": -0.5, "chemical_potential_of_the_replaced_atom_for_that_heat_from_its_element_eV": -0.84, "heat_of_solution_at_saturation_eV": 0.52, "change_of_volume_Å3_per_solute_atom": -15.8}, "structure": {"cell": {"a": 9.199, "c": 6.812}, "sites": [["Yb", "4d", "1/3", "2/3", 0], ["Yb", "6g", 0.2742, 0, 0.25], ["Pb", "6g", 0.6223, 0, 0.25]], "relaxed_in": "r²SCAN", "starting_structure": "a measured one from the Crystallography Open Database"}, "ground_state": {"method": "r²SCAN", "program": "dft", "energy_above_hull_meV_per_atom": 0, "magnetic_order": "ferromagnetic", "kind_of_order_is_decided_in_this_method": false}, "notes_on_the_results": {"notes": ["Its heat of solution on Pb is −0.50 eV, counted from Si (space group Fd-3m), so dissolving it gives off heat. That is for the growth of the host that favours the solute most, with a chemical potential, counted from the element at 0 K, of −0.84 eV for Pb, in equilibrium with solid Yb₂Pb from the Materials Project. The heat would be 1.73 eV on Yb1 and 1.77 eV on Yb2, in the growth that favours each. At saturation the heat on Pb is 0.52 eV, with chemical potentials, counted from the elements at 0 K, of −1.00 eV for Si and −0.83 eV for Pb, in equilibrium with solid Yb₅PbSi₂ (structure by analogy). That heat depends on how stable solid Yb₅PbSi₂ really is, for which only a predicted structure was used. The higher the heat at saturation, the less dissolves.", "With the Si on Pb, relaxing moves the nearest atoms: 9 Yb by 0.11 Å inwards on average. The Si stays on the site, and as nearest neighbours has 9 Yb at 2.98 to 3.42 Å. By the cell's stress and the host's bulk modulus, each atom of Si would shrink the crystal by 15.8 Å³, or 51% of a mean atom's volume. For the fixed cell's strain, 0.01 eV has been taken off its energy there. The Si has next to no moment. It leaves the crystal's net moment as it is.", "On Yb1 the Si would change the volume by −4.3 Å³, ends 0.78 Å off the site, and has 2 Pb at 2.86 Å and 4 Yb at 3.22 to 3.25 Å. On Yb2 it would change the volume by −11.6 Å³, ends 0.91 Å off the site, and has 4 Pb at 2.89 to 2.99 Å and 2 Yb at 3.26 Å.", "No site between the atoms was calculated. Each cell was relaxed again after the Si had been pushed 0.3 Å off its place, so that no symmetry could hold it. That lowered the cell's energy by 0.12 eV for the lone Si on Yb1, and the results above are for that form. A lower form may still have been missed. Zero-point motion and the entropy of vibrations are left out.", "The remaining notes are on the crystal's structure and ground state.", "Learned potentials relaxed some other structures of this formula and put them higher, and DFT didn't calculate them, so one may still be lower.", "The magnetic order is undecided, since the lowest states are too close to rank with confidence. DFT often gives a metal weak moments that the real one lacks, so this one's may not be real.", "Spin–orbit coupling takes the ground state's density of states at the Fermi level from 2.32 to 5.83 per eV per atom. So large a change may come from a sharp peak, and is then unreliable."]}, "run_times": {"this_property": ["Choice of a supercell: 3 s on 16 vCPUs (Intel Xeon).", "r²SCAN single point, 6 runs (spin-polarised): from 79 s (16 atoms, 324 k-points) to 28 min (48 atoms, 108 k-points) on 16 vCPUs (Intel Xeon), summing to 64 min.", "r²SCAN single point (48 atoms, 108 k-points, spin-polarised): 25 min on 32 vCPUs (Intel Xeon).", "r²SCAN relaxation in a fixed cell, 10 runs (48 atoms, 3×3×3 k-mesh, spin-polarised): from 3.9 min (5 steps) to 24 min (6 steps) on 16 vCPUs (Intel Xeon), summing to 2.1 h.", "Together these used 63 vCPU-hours.", "Its runs, timed or not, include those on the perfect crystal, but not any shared ones behind its elements' energies and its competing phases."]}}